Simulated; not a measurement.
{"step": "CH3CH2OH* → CH3CHOH* + H*", "covered_by": "CO*, 10 in the cell, or 9.9 a nm²", "face": "Rh(111)", "about": "Part of a network of reactions for the thermal atomic layer deposition of Rh on itself. The slab was cut from the crystal at rev-vdW-DF2's lattice (a = 3.811 Å), and is 6.6 Å thick, with its lowest 50% of atoms held. In rev-vdW-DF2's tests of this slab with Cl, CO and an adatom, a finer k-mesh than the energies' moved an energy of adsorption by up to 0.01 eV (0.6%), a wider cell (where the site was the same) by 0.04 eV (2.1%), and more held layers by 0.06 eV (3.0%), where the percentages are of those energies' mean size. The clean slab has no moment in rev-vdW-DF2, but r²SCAN+rVV10 has a magnetic state that is 3 meV an atom lower, which isn't used.", "method": "Plane-wave PAW DFT in our DFT code. rev-vdW-DF2 made the structures and vibrations, from starts that learned potentials proposed, and r²SCAN+rVV10, optB88-vdW and RPBE are single points on those structures. optB88-vdW is close kin to rev-vdW-DF2, so their agreement shows little. RPBE has no dispersion, so it binds large fragments too weakly, to the slab and to each other. A star marks what is adsorbed. Energies are electronic, with no zero-point energy unless they say so. PET-MAD ran with D3 dispersion. The slab is Rh64, with its lowest 32 atoms held, in a cell of 1.01 nm² by 25 Å, with a dipole correction. Its k-mesh is 2×2 shifted for structures and 3×3 shifted for energies, which are extrapolated from a Gaussian smearing of 0.2 eV. Each energy had a search for lower electronic states. rev-vdW-DF2's also tested for a magnet, and the other methods have spin only where it found one. In a bond or a structure the slab's atoms are marked (s) and the layer's (l), and z is from the slab's highest atom under the layer alone. Atoms count as bonded within 1.22 times the sum of their covalent radii plus 0.1 Å, and hollows of different stacking aren't told apart. Wavenumbers are with the slab held still, so by the reduced mass the stretch of a bond to one of its atoms is too low, by up to about half where that atom is much the lighter. The layer is held still too, so the stretch of a heavy atom's bond to one of its light atoms can be several times too low. The layer's copies are spectators, and whatever the equation names is added to them. Every structure has that same count, which stay whole on the slab but are arranged anew, and its energy is taken against the layer alone, as its own search arranged it, which needn't be the lowest way. What is added can squeeze the spectators into the rest of a small cell, which can cost more than on a wide face at this coverage. Only a metal atom that is added, bare or in a complex, may bond to spectators, and not if one of its ligands is their like. Any other bond to one counts as another species, and so as another step. Whether such a layer would form, or last at a process's temperature, isn't tested here. Each reactant and product is at its lowest found, in a cell of its own with the whole layer.", "the_layer_alone_in_rev-vdW-DF2": {"copies_by_their_bonds": {"C to 3 Rh": 6, "C to 2 Rh": 2, "C to 1 Rh": 2}}, "search": "The learned potential PET-MAD began 18 scans and 40 guesses with the bonds half made, tried tops in 64 further arrangements of the spectators, and refined the lowest. DFT tried 3 of its lowest paths, and a lower one may exist. Moves between sites, of the spectators too, are taken to be faster than the step.", "known_errors": ["Against 15 barriers of small molecules on Ru, Rh, Ir and NiAl, derived from measurements (three are those of functionals that match molecular beams, one of them RPBE), the mean absolute error was 0.41 eV (46% of the mean size) in rev-vdW-DF2, 0.50 (55%) in r²SCAN+rVV10, 0.35 (39%) in optB88-vdW and 0.16 (18%) in RPBE. On average rev-vdW-DF2 put the 7 from the gas 0.56 eV (77%) too low, the 5 splittings on the surface 0.29 eV (31%) too low and the 3 recombinations 0.28 eV (22%) too high. In rev-vdW-DF2, 29 differences between them of over 0.2 eV (0.87 on average) were 58% off, and 86% had the right sign. So rev-vdW-DF2 missed our pass mark (0.2 eV and 25%, with differences under 50% off and 85% right in sign). RPBE met it. Trends between faces are barely tested. No measured case had a halogen, a precursor or a large ligand, or was on Mo or a silicide.", "That check is of clean faces. Among spectators only two values were checked, water's binding among O on Ru and CO's barrier to burning among O on Rh (with 0.44 of a layer, against the measured 0.5), and the mean absolute error was 0.18 eV (20% of the mean size) in rev-vdW-DF2, 0.33 (37%) in r²SCAN+rVV10, 0.18 (21%) in optB88-vdW and 0.27 (30%) in RPBE. These are too few for a pass.", "A lower arrangement may exist. A fragment that is no step's reactant has seldom had such a start.", "Of 161 random states and tops on covered faces, a search twice as long from another seed found one lower by over 0.1 eV for 29 (18%), by 1.12 eV at most, and only a higher one for 25. It found one for 1 of the 2 that had none.", "In 14 random cases with no spin in the narrower cells, VASP's r²SCAN+rVV10 gave the saddles' heights over their two ends within 0.008 eV of this program's on average (1.0% of their mean size), and 0.04 eV at worst."], "outcome": "The top is a saddle that was converged on DFT's forces, with a negative curvature along its mode. DFT relaxations from its two sides gave the structures before and after it. Those could stop at 0.05 eV/Å, so either may be a shelf and no true minimum.", "top_above_the_reactants_eV": {"covered": {"rev-vdW-DF2": 0.63, "r²SCAN+rVV10": 0.72, "optB88-vdW": 0.63, "RPBE": 0.67, "range": "0.09 eV, 14% of their mean size (0.09 eV without RPBE)"}, "clean": {"rev-vdW-DF2": 0.68, "r²SCAN+rVV10": 0.71, "optB88-vdW": 0.77, "RPBE": 0.73}}, "top_above_the_free_molecule_eV": {"covered": {"rev-vdW-DF2": -0.14, "r²SCAN+rVV10": -0.31, "optB88-vdW": -0.21, "RPBE": 1.21, "range": "1.52 eV, 325% of their mean size (0.17 eV without RPBE)", "signs": "differ, but only by RPBE's"}, "clean": {"rev-vdW-DF2": -0.08, "r²SCAN+rVV10": -0.24, "optB88-vdW": -0.04, "RPBE": 0.78}}, "top_above_the_products_eV": {"covered": {"rev-vdW-DF2": 0.58, "r²SCAN+rVV10": 0.62, "optB88-vdW": 0.56, "RPBE": 1.12, "range": "0.56 eV, 78% of their mean size (0.06 eV without RPBE)"}, "clean": {"rev-vdW-DF2": 0.81, "r²SCAN+rVV10": 0.94, "optB88-vdW": 0.81, "RPBE": 0.61}}, "reaction_energy_eV": {"covered": {"rev-vdW-DF2": 0.05, "r²SCAN+rVV10": 0.1, "optB88-vdW": 0.07, "RPBE": -0.44, "range": "0.54 eV, 327% of their mean size (0.05 eV without RPBE)", "signs": "differ, but only by RPBE's"}, "clean": {"rev-vdW-DF2": -0.14, "r²SCAN+rVV10": -0.23, "optB88-vdW": -0.05, "RPBE": 0.11}}, "rates": {"about": "By transition-state theory, at kT/h over the highest in free energy of the top and the two sides, with no tunnelling, diffusion or count of equivalent paths. Where two fragments meet, a constant is per site, and is to be multiplied by both coverages. The adsorbate's atoms vibrate harmonically on a rigid slab, with imaginary modes and those under 50 cm⁻¹ raised to that, which understates the entropy of what is loosely bound. They leave out the layer's own vibrations and the entropy of its arrangements.", "°C": [200, 300, 400], "forward": {"rev-vdW-DF2_zero_point_change_to_the_top_eV": -0.17, "rev-vdW-DF2_prefactor_over_the_top_at_300_°C_per_s": "2.5e+12", "log10_rate_constant_per_s": {"rev-vdW-DF2": [7.5, 8.4, 9.0], "r²SCAN+rVV10": [6.5, 7.6, 8.3], "optB88-vdW": [7.4, 8.3, 9.0], "RPBE": [7.0, 8.0, 8.7], "range": [1.0, 0.8, 0.7], "range_without_RPBE": [1.0, 0.8, 0.7]}}, "backward": {"rev-vdW-DF2_zero_point_change_to_the_top_eV": 0.0, "rev-vdW-DF2_prefactor_over_the_top_at_300_°C_per_s": "6.0e+11", "log10_rate_constant_per_s": {"rev-vdW-DF2": [5.6, 6.7, 7.4], "r²SCAN+rVV10": [5.1, 6.3, 7.2], "optB88-vdW": [5.8, 6.8, 7.6], "RPBE": [-0.2, 1.9, 3.4], "range": [6.0, 4.9, 4.2], "range_without_RPBE": [0.7, 0.5, 0.4]}}, "from_the_gas": {"about": "Of an ideal gas that is trapped at every collision, and then either leaves or takes this step, on 15 sites a nm². It assumes a free way to where the path begins, which may be a ready hole in the layer, so the real chance may be orders of magnitude lower.", "collisions_per_site_and_s_at_10_Pa": [12000.0, 11000.0, 10000.0], "log10_chance_per_collision_if_the_way_in_is_free": {"rev-vdW-DF2": [-2.6, -2.9, -3.1], "r²SCAN+rVV10": [-0.9, -1.4, -1.8], "optB88-vdW": [-1.9, -2.3, -2.6], "RPBE": [-17.0, -14.8, -13.2], "range": [16.1, 13.4, 11.4], "range_without_RPBE": [1.7, 1.5, 1.3]}}}, "in_rev-vdW-DF2": {"apart": {"CH3CH2OH*": "O to 1 Rh", "CH3CHOH*": "it lies clear of the slab", "H*": "H to 3 Rh"}, "along_the_path": {"before": {"eV_against_the_top_on_the_structures_mesh": -0.14, "parting_C5–H7_Å": 1.2, "bonded": "no bond to the slab"}, "top": {"eV_against_the_top_on_the_structures_mesh": 0.0, "parting_C5–H7_Å": 1.67, "bonded": "H to 1 Rh"}, "after": {"eV_against_the_top_on_the_structures_mesh": -0.13, "parting_C5–H7_Å": 2.5, "bonded": "H to 1 Rh"}}, "at_the_top": {"bonds_to_the_slab_Å": {"H7–Rh(s)": [1.69]}, "own_bonds_Å": {"C1–H2": 1.09, "C1–H3": 1.1, "C1–H4": 1.1, "C1–C5": 1.48, "C5–H6": 1.09, "C5–O8": 1.3, "O8–H9": 1.0}, "bader_charge_e": 0.53, "bader_charges_e": {"C1": 0.04, "H2": 0.08, "H3": 0.05, "H4": 0.07, "C5": 0.68, "H6": 0.15, "H7": -0.09, "O8": -1.07, "H9": 0.63}, "work_function_eV": {"the_layer_alone": 7.07, "with_it": 6.01}, "wavenumbers_cm-1": "277i 116 133 169 179 211 257 361 526 701 812 822 954 971 1081 1258 1311 1346 1375 1410 1452 1507 2933 2998 3077 3092 3189", "to_the_nearest_spectators_Å": ["H9–O(l) 1.76", "H6–O(l) 2.10", "H6–O(l) 2.29"], "structure_Å": "C1 0.00 0.00 3.62; H2 0.38 0.93 4.05; H3 -0.70 0.22 2.80; H4 -0.57 -0.57 4.37; C5 1.11 -0.88 3.18; H6 0.90 -1.92 2.90; H7 1.26 -0.61 1.55; O8 2.27 -0.63 3.71; H9 2.95 -1.32 3.44; Rh(s) 1.39 -0.75 -0.13; O(l) 4.07 -2.31 2.51; O(l) 1.45 -3.91 2.52; O(l) -1.30 -2.34 2.45"}}, "notes": ["CH3CHOH* is bound differently on the clean face (C to 1 Rh; O to 1 Rh), so the two faces' values are of unlike states.", "In RPBE the reactant lies above the free molecule at this structure, so barriers and rates from that state mean little there."], "doubts": ["The barrier to getting through the layer from the gas has no estimate here, and may be what limits this step.", "Some of these results are doubtful; see the notes after them."], "notes_on_the_results": {"doubts": ["CH3CHOH* has no bond to the surface, but a Bader charge of +0.85 e in rev-vdW-DF2. The energy of such a transfer of charge depends on the cell's area, and these functionals tend to overstate it.", "Past the top one product has yet to bond to the surface. DFT didn't follow the rest of the way, so the barrier may be too low."]}, "run_times": ["a search for a fragment's layers with the learned potential PET-MAD (104 atoms): 1,546 s on 16 vCPUs (AMD EPYC).", "anneals by molecular dynamics, and relaxations with a learned potential, and not DFT (84 atoms): 80 s on one shared H100.", "relaxations with a learned potential, and not DFT (84 atoms): 2 s on one shared H100.", "rev-vdW-DF2 relaxation of a slab in our DFT code, 4 runs (84 atoms): 51 to 101 s each on 16 vCPUs (AMD EPYC).", "rev-vdW-DF2 single point on a slab in our DFT code, with a search for lower electronic states, 3 runs (84 to 93 atoms): 80 to 379 s each on 16 vCPUs (AMD EPYC, Intel Xeon).", "a search for a fragment's poses with the learned potential PET-MAD (73 atoms): 533 s on 16 vCPUs (AMD EPYC).", "a search for a step's saddles with the learned potential PET-MAD, 2 runs (73 to 93 atoms): 843 to 1,821 s each on 16 vCPUs (AMD EPYC, Intel Xeon).", "a search for a fragment's poses among spectators with the learned potential PET-MAD (93 atoms): 644 s on 16 vCPUs (Intel Xeon).", "rev-vdW-DF2 search for a saddle and its ends in our DFT code, with the learned potential PET-MAD choosing the steps (93 atoms): 2,294 s on 16 vCPUs (Intel Xeon).", "r²SCAN+rVV10 single point on a slab in our DFT code, with a search for lower electronic states, 2 runs (84 to 93 atoms): 137 to 171 s each on 16 vCPUs (AMD EPYC).", "optB88-vdW single point on a slab in our DFT code, with a search for lower electronic states, 2 runs (84 to 93 atoms): 48 to 55 s each on 16 vCPUs (AMD EPYC).", "RPBE single point on a slab in our DFT code, with a search for lower electronic states, 2 runs (84 to 93 atoms): 42 to 43 s each on 16 vCPUs (AMD EPYC).", "rev-vdW-DF2 force constants of an adsorbate by finite differences in our DFT code, 2 runs (93 atoms): 471 to 974 s each on 16 vCPUs (AMD EPYC, Intel Xeon)."]}